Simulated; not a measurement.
{"material": "amorphous SiO₂/largely crystalline HfO₂ with an oxide layer of 50% C and 50% Y", "family": "dipole layers between amorphous silica and largely crystalline hafnia", "design": {"dopant": "Y", "codopant": "C", "share": 50}, "added_cations_1e14_per_cm2": {"C": 3.63, "Y": 3.63}, "method": "Learned potentials made this structure. NEP89 quenched the two films, and PET-MAD relaxed them, and then, with every mass set to 25 u, melted the middle of the stack at 5000 K, held it at 3200 K for 4.5 ps, cooled it to 1400 K in 9 ps and then to 100 K, and relaxed it. r²SCAN at 500 eV (PAW, Γ point, dipole correction) then relaxed it for up to 12 steps, towards 0.12 eV/Å. Atoms tagged 0 stayed where the potentials put them, and those tagged 2 moved as one body. The undoped stacks' and crystalline oxides' values were calculated beforehand in the DFT code, with the same PAW files. A threshold shift is the vacuum step of a blank, which is the same stack with a layer of HfO₂, less this stack's. In trials with C alone, no chain of bonds joined the silica to the hafnia in 12 of 16 cells. The shift of such a cell is that of two separate faces with the oxide between them, and not of a bonded gate stack. About half of the carbon was free CO₂.", "check_against_measurements": "This method missed its check: for six elements, differences between mean shifts were 0.32 V off, where 0.25 was allowed and predicting no change gives 0.44. That supports a large change's direction, and not its size. The other quantities are unchecked. No measured shift was compared for C. Measured with Y alone, in other stacks: −0.14 V for 0.1 nm of its oxide, and −0.22 V for 0.7 nm (Zheng et al., IEEE Transactions on Electron Devices, 2022).", "limits": "There is no silicon channel, gate metal or fixed charge, and the layer was put at the interface by hand. The potentials have no explicit long-range electrostatics. PET-MAD's energies favour large dipoles more than r²SCAN's do, so it probably exaggerates differences between layers. The slab's free faces can set its gap. The melt's height is fixed by an assumed volume for each oxide, which the added thickness mostly repeats.", "note": "This is one small glass. Its step scatters from glass to glass by 0.6 to 1.2 V, depending on the layer, so only the mean of many is a prediction. A state's shares are as the DFT code divides it among the atoms, and another division would give other shares.", "zero_of_the_shifts": "The blank only adds HfO₂ to HfO₂, which should shift nothing, yet its vacuum step lies 0.26 ± 0.05 V from that of the stack with no layer, for an unknown cause. So the zero of these shifts is unsure by about that much, and those from the blank were mostly more negative than the measured ones.", "threshold_shift_of_all_cells_V": {"mean": -0.481, "standard_error": 0.088, "cells": 124, "mean_from_the_stack_with_no_layer": -0.215}, "r2SCAN": {"vacuum_step_hafnia_less_silica_eV": -2.267, "slab_gap_eV": 4.013, "highest_filled_state_shares": {"O": 0.95, "Si": 0.04, "Hf": 0.0, "Y": 0.01, "C": 0.0}, "lowest_empty_state_shares": {"O": 0.41, "Si": 0.0, "Hf": 0.56, "Y": 0.02, "C": 0.0}, "threshold_shift_V": 1.122, "largest_force_left_eV_per_angstrom": 0.111, "dopants": {"C": {"effective_coordination_number": 2.72, "oxygen_bond_angstrom": 1.25, "share_of_its_oxygens_on_Si": 0.0, "share_of_its_oxygens_on_Hf": 0.55}, "Y": {"effective_coordination_number": 4.63, "oxygen_bond_angstrom": 2.24, "share_of_its_oxygens_on_Si": 0.2, "share_of_its_oxygens_on_Hf": 0.65}}, "Si_O_Si_bridges": 45, "oxygens_on_one_Si": 6, "O_O_bonds": 0}, "structure_from_the_learned_potentials": {"cell_angstrom": [10.5, 10.5, 30.0], "elements": "O O O O O O O O O Si O O Si Si O Si Si Si O O O O O O O Si O O O O O Si O O O O O O O O O O Si Si Si O Si O O O Si O O O Si Si O O Si Si Si O Si O Si Si O O Si O Si Si O Hf O O Hf Hf Hf O O Hf Hf O O O O Hf O O O O Hf Hf Hf Hf Hf O O O O Hf Hf O O O Hf O Hf O O O Hf Hf O O Hf O O Hf O Hf O O O Hf Hf O O O O O O Hf O O O O O O O O O O Y O O O C O O O O Y C O C C Y O O O Y O O O", "tags": "0110111011010100010100100010011100100001110011011111110100010000010011112111221212211112112211111122211222221222112122222212122111112212221211111111111111111111111111", "positions_angstrom": [[2.528, 2.356, 7.94], [2.961, 7.092, 11.092], [0.127, 2.138, 13.567], [9.384, 2.866, 5.667], [2.187, 3.307, 12.375], [10.399, 4.621, 12.34], [0.012, 8.112, 13.178], [5.701, 1.542, 8.326], [3.929, 2.278, 10.43], [1.768, 7.672, 10.155], [9.777, 0.232, 5.937], [0.352, 7.027, 10.701], [1.121, 2.605, 8.714], [9.295, 1.26, 14.1], [4.651, 5.591, 5.398], [5.046, 5.304, 8.552], [5.757, 1.38, 6.713], [8.86, 10.223, 9.821], [10.267, 6.33, 7.753], [8.213, 1.182, 12.882], [6.161, 8.542, 8.055], [0.676, 4.146, 8.558], [5.451, 6.784, 12.134], [8.3, 8.687, 6.386], [2.06, 7.514, 8.538], [2.782, 2.344, 6.322], [2.587, 0.775, 12.177], [6.246, 7.569, 5.612], [6.214, 5.723, 7.52], [9.347, 9.306, 11.066], [1.408, 9.119, 10.86], [9.011, 4.858, 11.544], [2.756, 3.814, 5.634], [6.211, 10.37, 6.238], [6.433, 1.896, 10.86], [10.495, 1.789, 7.873], [9.468, 9.701, 8.392], [2.093, 6.323, 6.228], [4.251, 1.66, 6.1], [4.945, 8.823, 10.438], [1.321, 2.133, 10.226], [7.227, 7.645, 10.465], [6.706, 8.83, 6.558], [8.045, 3.649, 6.254], [4.533, 7.299, 10.898], [7.252, 10.101, 9.73], [3.29, 5.213, 6.216], [7.23, 8.286, 13.221], [8.234, 3.467, 11.699], [4.843, 6.464, 9.575], [2.567, 2.09, 11.293], [5.564, 3.969, 9.339], [8.987, 1.273, 10.327], [8.125, 6.006, 12.255], [1.117, 7.121, 7.267], [7.949, 1.922, 11.425], [1.428, 1.684, 5.673], [7.371, 4.934, 5.426], [9.78, 4.975, 8.519], [0.825, 3.634, 13.208], [6.162, 5.963, 5.915], [6.855, 2.518, 6.277], [9.676, 9.382, 6.821], [8.59, 4.231, 7.694], [10.389, 1.69, 6.241], [6.374, 8.772, 9.638], [3.717, 4.89, 7.746], [0.492, 8.458, 6.576], [7.07, 7.219, 12.048], [9.168, 5.164, 9.978], [5.388, 2.398, 9.715], [0.071, 8.408, 11.603], [3.535, 9.116, 24.602], [1.814, 1.226, 20.42], [5.181, 4.422, 19.0], [1.097, 5.295, 18.576], [1.786, 2.715, 24.172], [1.787, 7.964, 24.17], [5.528, 4.823, 17.075], [7.038, 6.675, 24.539], [0.148, 2.555, 20.314], [3.535, 5.3, 23.072], [5.286, 7.963, 24.171], [10.294, 8.01, 19.924], [5.382, 10.134, 18.494], [1.665, 0.026, 18.86], [3.694, 5.304, 20.944], [0.04, 0.05, 23.071], [10.397, 5.514, 20.959], [9.953, 3.508, 17.44], [0.034, 3.866, 24.596], [5.285, 9.43, 22.782], [10.005, 4.221, 19.426], [5.277, 9.481, 20.37], [10.469, 9.644, 18.732], [0.76, 4.735, 16.578], [5.464, 6.297, 20.065], [3.655, 0.1, 20.97], [0.037, 6.676, 24.538], [3.538, 1.426, 24.544], [1.787, 4.179, 22.78], [8.018, 6.323, 16.88], [10.011, 8.366, 15.179], [8.789, 9.434, 22.778], [1.789, 1.453, 22.59], [8.79, 6.705, 22.584], [8.786, 2.713, 24.165], [0.037, 9.118, 24.596], [8.781, 1.33, 20.456], [7.034, 3.864, 24.592], [5.283, 1.451, 22.584], [7.038, 1.424, 24.535], [8.614, 6.971, 20.506], [8.25, 2.325, 17.34], [5.286, 6.702, 22.587], [3.959, 8.008, 15.823], [5.285, 2.714, 24.166], [8.786, 4.183, 22.777], [8.792, 1.454, 22.582], [0.036, 5.299, 23.07], [1.789, 6.701, 22.587], [7.037, 0.048, 23.07], [10.398, 0.109, 20.905], [3.536, 3.867, 24.598], [6.849, 8.011, 20.38], [7.036, 5.3, 23.07], [3.536, 0.049, 23.076], [3.27, 6.171, 13.932], [9.029, 0.605, 18.516], [6.206, 6.519, 18.156], [9.92, 6.217, 16.02], [4.106, 7.851, 20.063], [1.789, 9.428, 22.778], [8.788, 7.966, 24.167], [7.016, 0.276, 20.905], [3.536, 6.674, 24.542], [0.037, 1.425, 24.542], [5.284, 4.181, 22.776], [2.977, 2.654, 19.946], [7.037, 9.116, 24.595], [7.363, 4.152, 16.946], [8.779, 5.929, 18.78], [7.095, 5.452, 20.982], [8.241, 2.988, 19.435], [1.946, 0.446, 14.083], [2.646, 5.912, 16.155], [6.373, 1.465, 17.734], [4.291, 3.525, 16.094], [3.298, 8.838, 15.126], [0.1, 8.856, 16.981], [1.081, 4.282, 14.652], [8.644, 1.851, 15.462], [2.251, 3.294, 16.924], [4.791, 3.123, 20.638], [2.98, 6.101, 15.036], [6.187, 10.175, 16.427], [3.156, 2.871, 16.137], [5.989, 0.243, 17.514], [1.87, 6.56, 20.279], [2.992, 1.858, 15.41], [6.298, 6.181, 15.706], [10.059, 10.37, 14.519], [6.095, 8.376, 15.029], [2.002, 8.85, 15.063], [3.944, 9.7, 14.42], [8.152, 8.127, 15.954]]}, "structure_after_r2SCAN": {"cell_angstrom": [10.5, 10.5, 30.0], "elements": "O O O O O O O O O Si O O Si Si O Si Si Si O O O O O O O Si O O O O O Si O O O O O O O O O O Si Si Si O Si O O O Si O O O Si Si O O Si Si Si O Si O Si Si O O Si O Si Si O Hf O O Hf Hf Hf O O Hf Hf O O O O Hf O O O O Hf Hf Hf Hf Hf O O O O Hf Hf O O O Hf O Hf O O O Hf Hf O O Hf O O Hf O Hf O O O Hf Hf O O O O O O Hf O O O O O O O O O O Y O O O C O O O O Y C O C C Y O O O Y O O O", "tags": "0110111011010100010100100010011100100001110011011111110100010000010011112111221212211112112211111122211222221222112122222212122111112212221211111111111111111111111111", "positions_angstrom": [[2.528, 2.356, 7.94], [2.978, 7.212, 11.085], [0.284, 2.4, 13.39], [9.384, 2.866, 5.667], [2.333, 3.486, 12.192], [10.502, 4.816, 12.186], [0.195, 8.413, 13.081], [5.701, 1.542, 8.326], [3.973, 2.27, 10.356], [1.798, 7.765, 10.122], [9.777, 0.232, 5.937], [0.363, 7.198, 10.694], [1.121, 2.605, 8.714], [9.483, 1.528, 13.938], [4.651, 5.591, 5.398], [5.046, 5.304, 8.552], [5.757, 1.38, 6.713], [8.858, 10.332, 9.762], [10.267, 6.33, 7.753], [8.376, 1.276, 12.776], [6.161, 8.542, 8.055], [0.676, 4.146, 8.558], [5.517, 6.812, 12.056], [8.3, 8.687, 6.386], [2.06, 7.514, 8.538], [2.782, 2.344, 6.322], [2.64, 0.896, 12.174], [6.246, 7.569, 5.612], [6.214, 5.723, 7.52], [9.389, 9.503, 11.042], [1.474, 9.275, 10.692], [9.047, 4.991, 11.511], [2.756, 3.814, 5.634], [6.211, 10.37, 6.238], [6.484, 1.992, 10.86], [10.495, 1.789, 7.873], [9.468, 9.701, 8.392], [2.093, 6.323, 6.228], [4.251, 1.66, 6.1], [4.999, 8.855, 10.424], [1.329, 2.143, 10.227], [7.292, 7.666, 10.371], [6.706, 8.83, 6.558], [8.045, 3.649, 6.254], [4.554, 7.338, 10.862], [7.254, 10.168, 9.71], [3.29, 5.213, 6.216], [7.242, 8.529, 12.974], [8.319, 3.574, 11.703], [4.798, 6.478, 9.549], [2.626, 2.162, 11.222], [5.602, 3.995, 9.34], [8.981, 1.41, 10.187], [8.178, 6.123, 12.267], [1.117, 7.121, 7.267], [8.019, 2.043, 11.354], [1.428, 1.684, 5.673], [7.371, 4.934, 5.426], [9.78, 4.975, 8.519], [0.984, 3.863, 13.011], [6.162, 5.963, 5.915], [6.855, 2.518, 6.277], [9.676, 9.382, 6.821], [8.59, 4.231, 7.694], [10.389, 1.69, 6.241], [6.416, 8.813, 9.612], [3.717, 4.89, 7.746], [0.492, 8.458, 6.576], [7.106, 7.307, 11.963], [9.147, 5.272, 9.945], [5.436, 2.424, 9.689], [0.153, 8.641, 11.5], [3.666, 9.754, 24.206], [1.991, 1.892, 20.033], [5.264, 5.115, 18.54], [1.247, 5.78, 18.262], [1.917, 3.353, 23.776], [1.918, 8.602, 23.774], [5.67, 5.435, 16.61], [7.169, 7.313, 24.142], [0.282, 3.162, 19.981], [3.666, 5.938, 22.676], [5.417, 8.602, 23.774], [10.426, 8.634, 19.619], [5.436, 10.74, 18.116], [1.786, 0.756, 18.441], [3.854, 5.95, 20.547], [0.171, 0.689, 22.675], [10.522, 6.134, 20.587], [10.071, 3.991, 17.15], [0.165, 4.504, 24.2], [5.416, 10.069, 22.386], [10.1, 4.805, 19.108], [5.392, 10.103, 19.999], [10.641, 10.268, 18.429], [0.964, 5.106, 16.314], [5.612, 6.946, 19.605], [3.754, 0.689, 20.587], [0.168, 7.314, 24.142], [3.668, 2.064, 24.148], [1.918, 4.818, 22.384], [8.229, 6.772, 16.529], [10.34, 8.69, 15.046], [8.92, 10.073, 22.382], [1.919, 2.091, 22.194], [8.92, 7.344, 22.188], [8.917, 3.351, 23.769], [0.168, 9.756, 24.2], [8.917, 1.912, 20.088], [7.164, 4.502, 24.195], [5.414, 2.09, 22.188], [7.168, 2.063, 24.139], [8.756, 7.6, 20.125], [8.352, 2.849, 17.016], [5.417, 7.341, 22.191], [4.281, 8.27, 15.592], [5.416, 3.352, 23.769], [8.917, 4.821, 22.381], [8.923, 2.093, 22.186], [0.167, 5.938, 22.674], [1.92, 7.34, 22.191], [7.168, 0.686, 22.673], [10.56, 0.714, 20.525], [3.667, 4.505, 24.202], [6.99, 8.637, 19.962], [7.166, 5.938, 22.674], [3.667, 0.687, 22.68], [3.352, 6.367, 13.559], [9.15, 1.168, 18.159], [6.41, 7.125, 17.711], [10.176, 6.631, 15.742], [4.245, 8.478, 19.636], [1.92, 10.066, 22.382], [8.919, 8.604, 23.77], [7.138, 0.893, 20.519], [3.667, 7.313, 24.146], [0.168, 2.063, 24.146], [5.415, 4.819, 22.38], [3.205, 3.29, 19.637], [7.168, 9.754, 24.199], [7.484, 4.668, 16.61], [8.933, 6.499, 18.446], [7.192, 6.065, 20.579], [8.334, 3.568, 19.129], [2.128, 0.759, 14.114], [2.767, 6.331, 15.808], [6.43, 2.11, 17.484], [4.457, 4.06, 15.716], [3.565, 9.122, 14.981], [0.449, 9.268, 16.826], [1.284, 4.551, 14.428], [8.805, 2.249, 15.214], [2.504, 3.753, 16.718], [5.047, 3.801, 20.199], [3.052, 6.356, 14.659], [6.51, 10.807, 16.176], [3.387, 3.332, 15.894], [6.135, 0.87, 17.219], [2.02, 7.135, 19.877], [3.251, 2.258, 15.263], [6.575, 6.689, 15.289], [10.299, 10.711, 14.45], [6.354, 8.921, 14.828], [2.27, 9.051, 14.875], [4.158, 10.112, 14.404], [8.435, 8.604, 15.717]]}, "run_times": ["melt and quench of 2 cells with the learned potential PET-MAD, 64 runs (166 atoms): 2,106 to 6,745 s each on 4 vCPUs (AMD EPYC, Intel Xeon).", "r²SCAN relaxation, 125 runs (166 atoms): 161 to 999 s each on 16 vCPUs (AMD EPYC, Intel Xeon).", "HSE06 single point, 4 runs (166 atoms): 435 to 1,223 s each on 16 vCPUs (AMD EPYC, Intel Xeon)."]}